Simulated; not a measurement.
{"formula": "K3Ag3As2", "space_group": "R-3m", "property": "point defect", "of": {"defect": "Sr on Ag's site"}, "method": {"name": "HSE06 supercell at one k-point, with the atoms held where r²SCAN+rVV10 left them after a search in PBEsol, and corrected for its size", "program": "VASP 6.6.1, with our DFT code for the band gap and the permittivities, and pydefect 0.10.1 for the correction"}, "notes": ["Charges from +1 to −1 were calculated, in a supercell of 48 atoms whose images lie 11.5 Å apart. There, at one mean-value k-point, away from Γ, VASP relaxed ten defect structures with PBEsol, and then, with r²SCAN+rVV10, the best at each charge that the defect held. A relaxation stops, often at its first step in the second functional, once it is predicted to gain under 4 meV more in the first or 8 meV in the second, and that gain is counted. One that runs out of steps may have up to 50 meV left. The size correction (after Kumagai and Oba) uses a static permittivity of 11.6 to 11.9 by axis.", "Only the nearest neighbours are listed, so longer bonds may be left out.", "The remaining notes are on the crystal's structure and ground state.", "The gap in r²SCAN+rVV10 is typically 20 to 30% too narrow, by our tests."], "caution": "Some of these results are doubtful; see the notes after them.", "values": {"host_band_gap_eV": 1.64, "stable_charges": [1, 0], "transition_levels": [{"charges": "+1/0", "above_valence_band_eV": 1.43, "below_conduction_band_eV": 0.2}]}, "structure": {"cell": {"a": 5.909, "c": 21.313}, "sites": [["K", "3a", 0, 0, 0], ["K", "6c", 0, 0, 0.4089], ["Ag", "9d", 0.5, 0, 0.5], ["As", "6c", 0, 0, 0.2557]], "relaxed_in": "r²SCAN+rVV10", "starting_structure": "a measured one from the Crystallography Open Database"}, "ground_state": {"method": "r²SCAN+rVV10", "program": "our DFT code", "energy_above_hull_meV_per_atom": 0, "magnetic_order": "none"}, "notes_on_the_results": {"notes": ["VASP then ran HSE06 on three of the defect's structures and on the perfect cell, with the atoms held. Those are the states that were stable in r²SCAN or might become so, and the hybrid hasn't tested any other charge. The valence-band top is the perfect cell's highest level, moved by r²SCAN's step from its k-point to the true top, and the gap of 1.6 eV is HSE06's by our DFT code.", "As the Fermi level rises through the gap, the defect's charge goes from +1 to 0. (+1/0) lies 1.43 eV above the valence-band top and 0.20 eV below the conduction-band bottom. No negative state was found to be stable in the gap (though the crossing (0/−1) lies only 0.40 eV inside the conduction band).", "Counting from the valence-band top, the study from r²SCAN+rVV10's energies, in the same gap, has (+1/0) at 1.43 eV.", "At a charge of +1, it has 2 As at 2.93 Å and 4 Ag at 3.07 Å, where Ag had 2 As at 2.55 Å and 4 Ag at 2.95 Å. At a charge of 0, with one unpaired electron, it has 2 As at 2.96 Å and 4 Ag at 3.08 Å, where Ag had 2 As at 2.55 Å and 4 Ag at 2.95 Å.", "At a charge of −1 the extra electrons spread widely from each of the search's usual starting structures that settled in PBEsol, whose conduction band lies too low. So four distorted starting structures were relaxed again at a k-point where that band lies 0.22 eV higher. The lowest structure that kept those electrons localised gave no such state back at the usual k-point, with its atoms held. A DX centre isn't ruled out."], "on_the_method": {"known_error": "Twenty donors' levels were 0.13 eV from measured ones on average, but the eight deeper than 0.1 eV were 0.3 off and the worst 1.2."}}, "run_times": {"this_property": ["Our DFT code, r²SCAN single point, 2 runs (8 atoms): 6 s (50 k-points) and 6 s (196 k-points) on 4 vCPUs (AMD EPYC).", "Our DFT code, r²SCAN single point with band energies, 2 runs (8 atoms, 50 k-points): 4 s (bands at 12 k-points) and 7 s (bands at 48 k-points) on 4 vCPUs (AMD EPYC).", "Our DFT code, HSE06 single point with band energies (8 atoms, 108 k-points, bands at 2 k-points): 78 s on 16 vCPUs (AMD EPYC).", "Our DFT code, r²SCAN single point with band energies (8 atoms, 108 k-points, bands at 4 k-points): 8 s on 4 vCPUs (AMD EPYC).", "Our DFT code, r²SCAN DFPT Γ-point phonons, permittivity and Born charges with their ground state (8 atoms, 128 k-points, further k-points of its own for the field's response): 62 s on 16 vCPUs (AMD EPYC).", "pydefect, finite-size charge corrections, 13 runs: 2 to 4 s each on 4 vCPUs, summing to 30 s.", "Its runs, timed or not, include those on the perfect crystal, and the semilocal search for the defect's structures."]}}